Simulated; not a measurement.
{"formula": "La6CuAg5", "space_group": "Cmmm", "property": "relaxed structure and formation energy", "method": {"name": "r²SCAN", "program": "dft", "known_error": "On alloys and other crystals with few anions or none in our tests, it missed measured formation enthalpies by 0.05 eV per atom and volumes by 1.5% on average. Its competing phases and elements may have used any of our builds. Put on one zero, their energies agreed within 0.13 meV per atom in nine of ten, but about one magnetic run in fifty ended in another state."}, "notes": ["A learned potential took the relaxation's first steps, and DFT finished it. No distortion of lower symmetry was looked for, except any that an order of spins or orbitals brings, so the crystal may be unstable against one.", "The hull is built from a list of measured and predicted phases of these elements, in the same method. Most of those were relaxed by a learned potential and then loosely by DFT, which in a few left the potential's cell as it was.", "In our tests the cohesive energies of 22 transition metals missed by 0.4 eV per atom on average, and a compound carries its elements' errors in proportion.", "The states at the Fermi level are averaged over about 0.1 eV.", "A label such as La1 counts that element's sites, in the structure's order.", "The formation energy is relative to double hcp La, fcc Cu and fcc Ag.", "Our list of phases has no other structure of this formula, so none was compared."], "structure": {"cell": {"a": 5.351, "b": 16.078, "c": 7.582}, "sites": [["La", "4k", 0, 0, 0.2395], ["La", "8n", 0, 0.3383, 0.2466], ["Cu", "2b", 0.5, 0, 0], ["Ag", "2c", 0.5, 0, 0.5], ["Ag", "4i", 0, 0.1721, 0], ["Ag", "4j", 0, 0.1695, 0.5]], "relaxed_in": "r²SCAN", "before_relaxation": {"source": "a calculated one from the Alexandria database", "space_group": "Cmmm", "cell": {"a": 5.412, "b": 16.221, "c": 7.523}, "sites": [["La", "4k", 0, 0, 0.2394], ["La", "8n", 0, 0.3382, 0.2463], ["Cu", "2b", 0.5, 0, 0], ["Ag", "2c", 0.5, 0, 0.5], ["Ag", "4i", 0, 0.1717, 0], ["Ag", "4j", 0, 0.1695, 0.5]]}}, "values": {"formation_energy_eV_per_atom": -0.23, "energy_above_hull_meV_per_atom": 21, "cohesive_energy_eV_per_atom": 3.72, "band_gap_eV": 0.0, "states_at_fermi_level_per_eV_per_atom": 0.79, "unenhanced_sommerfeld_coefficient_mJ_per_K2_per_mol_of_atoms": 1.86, "density_g_per_cm3": 7.31, "volume_Å3_per_atom": 27.18, "magnetic_order": "none", "dimensions_of_bonding": 3, "is_polar": false, "nearest_neighbours_Å": {"La–Cu": 3.2, "La–Ag": 3.23}, "neighbours": {"La1": "2 Cu at 3.23 Å, 6 Ag (2 at 3.31, 2 at 3.33 and 2 at 3.37 Å) and 6 La (1 at 3.63, 4 at 3.73 and 1 at 3.95 Å)", "La2": "1 Cu at 3.20 Å, 7 Ag at 3.23 to 3.33 Å and 6 La at 3.73 to 3.90 Å", "Cu": "8 La (4 at 3.20 and 4 at 3.23 Å) [cube]", "Ag1": "8 La (4 at 3.23 and 4 at 3.33 Å)", "Ag2": "8 La (2 at 3.26, 4 at 3.27 and 2 at 3.31 Å) and 4 Ag (2 at 3.67 and 2 at 3.79 Å)", "Ag3": "8 La (4 at 3.30, 2 at 3.33 and 2 at 3.37 Å) and 6 Ag (2 at 3.72, 2 at 3.79 and 2 at 3.82 Å)"}, "shortest_distances_of_other_pairs_Å": {"Cu–Ag": 3.79}, "lowest_mixture_of_other_formulas": [{"formula": "LaAg", "space_group": "Pnma", "share_of_atoms": 0.833, "formation_energy_eV_per_atom": -0.268, "structure_is_by_analogy": true}, {"formula": "LaCu", "space_group": "Pnma", "share_of_atoms": 0.167, "formation_energy_eV_per_atom": -0.162, "structure_is_from": "the Materials Project"}], "energy_above_that_mixture_meV_per_atom": 21}, "notes_on_the_results": {"notes": ["The relaxed crystal is itself among the listed phases, one from Alexandria.", "No lower state came from starting with parallel or opposed spins."]}, "run_times": {"relaxation_and_ground_state": ["The learned potential PET-MAD, first guess at the structure, which DFT may not use (12 atoms): 14 s on 4 vCPUs (AMD EPYC).", "r²SCAN single point, 9 runs (12 atoms): from 19 s (120 k-points, light settings) to 72 s (120 k-points, spin-polarised, light settings) on 4 vCPUs (AMD EPYC), summing to 5.7 min.", "r²SCAN single point, 4 runs: from 14 s (12 atoms, 270 k-points) to 28 s (24 atoms, 80 k-points, spin-polarised, light settings) on 16 vCPUs (AMD EPYC), summing to 89 s.", "r²SCAN relaxation (12 atoms, 144 k-points, 4 steps): 17 s on 16 vCPUs (AMD EPYC).", "r²SCAN single point with band energies (12 atoms, 144 k-points, bands at 116 k-points): 25 s on 16 vCPUs (AMD EPYC).", "Together these used 59 vCPU-minutes."]}}